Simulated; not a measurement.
{"formula": "Ba3Au3O", "space_group": "C2/m", "property": "lattice thermal conductivity", "of": {"temperature_K": 300}, "method": {"name": "the phonons' Boltzmann equation by relaxation times, with three-phonon and isotope scattering but none by electrons, and wave-like tunnelling between branches, on forces from r²SCAN", "program": "The DFT code and phono3py 4.13, with our own scripts for the force constants", "known_error": "In our tests near 300 K, some in PBEsol, crystals that were too anharmonic for this method or had imaginary modes came out at 0.3 to 4 times the measured value."}, "notes": ["The crystal is taken as perfectly ordered, and any mixing of its elements on one kind of site, as in a solid solution, would usually lower the conductivity, and greatly if their masses differ widely.", "In r²SCAN the crystal has no gap, or one of under 0.1 eV. Heat that electrons carry, which is most of a good metal's, is left out, and so is their scattering of phonons. In our test, InAs, InSb and black phosphorus, whose calculated gaps are under 0.1 eV, came within 13% of their measured conductivities. Cu, TiC and θ-TaN came within 15% of the lattice's part in published calculations that have that scattering, but W was 4 times as high. Al was about 2 to 3.5 times as high as published even without it. TiN, HfN, TaC and NbC, which were checked for their high values, were 4 to 9 times as high as published lattice parts.", "An element's sites are numbered in the order in which the structure lists them.", "The supercells' electrons are smeared by 0.2 eV, which weakens any anomaly that comes from the Fermi surface.", "Wavevectors q are in the reciprocal axes of the conventional cell.", "The values leave out spin–orbit coupling."], "caution": "Some of these results are doubtful; see the notes after them.", "values": {"conductivity_W_per_m_K": null}, "structure": {"cell": {"a": 7.714, "b": 12.198, "c": 9.319, "beta": 103.5}, "sites": [["Ba", "4i", 0.1794, 0, 0.3895], ["Ba", "8j", 0.2039, 0.3371, 0.211], ["Au", "4g", 0, 0.1172, 0], ["Au", "4h", 0, 0.2836, 0.5], ["Au", "4i", 0.342, 0, 0.0854], ["O", "4i", 0.1549, 0, 0.6544]], "relaxed_in": "r²SCAN", "starting_structure": "a calculated one from the Alexandria database"}, "ground_state": {"method": "r²SCAN", "program": "dft", "energy_above_hull_meV_per_atom": 70, "magnetic_order": "none"}, "notes_on_the_results": {"notes": ["The conductivity isn't settled, since the fitted force constants give imaginary phonons, among them one of 9i cm⁻¹ at q = (2/9, 0, −3/7) (in the Brillouin zone of C2/m), with 67% of its kinetic energy on Au (26% on Au3 and 25% on Au2) and 32% on Ba (22% on Ba2 and 10% on Ba1), which may be the fit's error or a real instability.", "With the imaginary modes simply left out, phono3py gives 0.28 W/(m K) at 300 K, as a mean over directions, with principal values from 0.25 to 0.33. That is by relaxation times and tunnelling, and without four-phonon scattering. It may be far off, and counts as no value. In our test in DFT, five real crystals with modes of up to 110i cm⁻¹ came out at 0.3 to 1.9 times their measured conductivities.", "Its harmonic spectrum, by frozen waves, leaves it unsettled whether any mode is imaginary. The lowest came out at 10i cm⁻¹ at q = (1/3, 0, −1/2)."]}, "run_times": {"this_property": ["Drawing of randomly displaced supercells: 2 s on 4 vCPUs (AMD EPYC).", "r²SCAN single point, 104 runs: from 16 s (42 atoms, 12 k-points) to 4.2 min (70 atoms, 16 k-points) on 16 vCPUs, summing to 1.8 h.", "phono3py, harmonic phonons, after a fit of force constants to given forces (14 atoms, 630 q-points): 1.9 min on 16 vCPUs (AMD EPYC).", "phono3py, phonon Boltzmann transport by relaxation times with three-phonon scattering, after a fit of force constants to given forces (14 atoms, 630 q-points): 6.8 min on 16 vCPUs (AMD EPYC).", "Together these used 31 vCPU-hours."]}}